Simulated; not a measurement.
{"material": "amorphous SiO₂/largely crystalline HfO₂ with an oxide layer of 50% Dy and 50% Mg", "family": "dipole layers between amorphous silica and largely crystalline hafnia", "design": {"dopant": "Mg", "codopant": "Dy", "share": 50}, "added_cations_1e14_per_cm2": {"Dy": 3.63, "Mg": 3.63}, "method": "Learned potentials made this structure. NEP89 quenched the two films, and PET-MAD relaxed them, and then, with every mass set to 25 u, melted the middle of the stack at 5000 K, held it at 3200 K for 4.5 ps, cooled it to 1400 K in 9 ps and then to 100 K, and relaxed it. r²SCAN in our DFT code at 500 eV (PAW, Γ point, dipole correction) then relaxed it for up to 12 steps, towards 0.12 eV/Å. Atoms tagged 0 stayed where the potentials put them, and those tagged 2 moved as one body. The undoped stacks' and crystalline oxides' values were calculated beforehand in our DFT code, with the same PAW files. A threshold shift is the vacuum step of a blank, which is the same stack with a layer of HfO₂, less this stack's. The learned potential is poor for open 4f shells, so it melted Y in place of Dy, and only the DFT relaxation tells the two apart. There Dy is trivalent, with its 4f electrons held in the core, so their levels are left out of the gap.", "check_against_measurements": "This method missed its check: for six elements, differences between mean shifts were 0.32 V off, where 0.25 was allowed and predicting no change gives 0.44. That supports a large change's direction, and not its size. The other quantities are unchecked. Measured with Dy alone, in other stacks: about −0.25 V from a 1 nm cap, of which an unknown share reached the interface (Van Elshocht et al., Journal of Vacuum Science and Technology B 27, 209, 2009).", "limits": "There is no silicon channel, gate metal or fixed charge, and the layer was put at the interface by hand. The potentials have no explicit long-range electrostatics. PET-MAD's energies favour large dipoles more than r²SCAN's do, so it probably exaggerates differences between layers. The slab's free faces can set its gap. The melt's height is fixed by an assumed volume for each oxide, which the added thickness mostly repeats.", "note": "This is one small glass. Its step scatters from glass to glass by 0.6 to 1.2 V, depending on the layer, so only the mean of many is a prediction. A state's shares are as our DFT code divides it among the atoms, and another division would give other shares.", "caution": "Some of these results are doubtful; see the notes after them.", "zero_of_the_shifts": "The blank only adds HfO₂ to HfO₂, which should shift nothing, yet its vacuum step lies 0.26 ± 0.05 V from that of the stack with no layer, for an unknown cause. So the zero of these shifts is unsure by about that much, and those from the blank were mostly more negative than the measured ones.", "threshold_shift_of_all_cells_V": {"mean": -0.388, "standard_error": 0.078, "cells": 128, "mean_from_the_stack_with_no_layer": -0.124}, "r2SCAN": {"vacuum_step_hafnia_less_silica_eV": -2.6, "slab_gap_eV": 2.903, "highest_filled_state_shares": {"O": 0.94, "Si": 0.04, "Hf": 0.0, "Dy": 0.0, "Mg": 0.02}, "lowest_empty_state_shares": {"O": 0.39, "Si": 0.0, "Hf": 0.61, "Dy": 0.0, "Mg": 0.0}, "threshold_shift_V": 0.92, "largest_force_left_eV_per_angstrom": 0.113, "dopants": {"Dy": {"effective_coordination_number": 5.22, "oxygen_bond_angstrom": 2.246, "share_of_its_oxygens_on_Si": 0.62, "share_of_its_oxygens_on_Hf": 0.48}, "Mg": {"effective_coordination_number": 3.65, "oxygen_bond_angstrom": 1.986, "share_of_its_oxygens_on_Si": 0.75, "share_of_its_oxygens_on_Hf": 0.33}}, "Si_O_Si_bridges": 37, "oxygens_on_one_Si": 22, "O_O_bonds": 0}, "structure_from_the_learned_potentials": {"cell_angstrom": [10.5, 10.5, 29.0], "elements": "O O Si O O Si O Si Si O O O Si O O O O O O O O O O Si O O O O O Si Si O Si Si O O O O Si O O O O Si Si O Si Si Si O O Si Si O Si O O O Si O O O Si O Si O O Si O O O Si O O Hf O O O Hf O Hf O O O O O O Hf O O Hf O O O O O Hf O Hf O Hf O Hf O Hf Hf O Hf Hf Hf O Hf O O Hf O O Hf O Hf O Hf O O O O O O O O Hf Hf O Hf O O O O Hf O Hf O O O Dy O O O O Dy Dy O O Dy Mg Mg O O O Mg O Mg", "tags": "101110010000011110111100011001100101111000100010100000101101001000011010121221211211122112111121122211222212222121212122112212211112111222211212111111111111111111", "positions_angstrom": [[6.738, 7.603, 11.598], [4.267, 9.809, 9.091], [2.308, 8.63, 12.345], [5.96, 7.6, 14.726], [10.303, 1.187, 11.391], [1.011, 0.326, 7.044], [6.202, 9.382, 7.171], [8.864, 0.677, 11.869], [4.406, 6.244, 7.513], [1.91, 1.123, 5.942], [3.037, 5.492, 7.903], [6.726, 3.792, 5.483], [10.164, 8.204, 6.931], [1.08, 6.352, 10.267], [7.15, 5.232, 15.598], [7.336, 2.654, 14.698], [8.318, 6.804, 13.815], [7.624, 4.59, 7.901], [2.428, 8.926, 10.719], [8.92, 0.629, 13.562], [1.342, 4.645, 12.317], [2.506, 1.012, 10.499], [8.337, 10.475, 8.161], [10.288, 6.881, 9.473], [7.386, 8.302, 9.21], [1.72, 3.815, 9.555], [8.892, 4.109, 11.385], [5.408, 3.419, 7.765], [9.9, 5.67, 8.467], [1.958, 9.08, 16.235], [7.768, 1.083, 14.74], [10.489, 1.35, 7.749], [3.357, 1.663, 6.469], [2.032, 5.935, 11.522], [8.288, 2.269, 6.83], [10.49, 4.764, 14.475], [3.592, 5.925, 11.419], [2.46, 4.449, 14.925], [7.88, 8.266, 10.758], [9.252, 4.658, 5.979], [2.946, 2.609, 7.75], [0.332, 9.541, 6.318], [2.902, 6.032, 17.505], [2.288, 4.052, 8.079], [7.985, 3.82, 6.511], [8.599, 2.178, 9.465], [7.932, 3.032, 10.73], [4.647, 9.438, 7.55], [2.77, 10.148, 9.681], [0.233, 6.815, 6.296], [1.908, 10.267, 8.268], [6.268, 4.406, 8.754], [8.918, 1.454, 8.068], [4.84, 5.424, 6.147], [1.297, 4.013, 13.873], [10.433, 8.205, 8.545], [1.546, 7.176, 12.57], [6.56, 3.756, 10.188], [7.622, 9.087, 7.825], [9.218, 7.217, 10.694], [4.16, 0.255, 6.697], [5.475, 5.844, 8.721], [7.374, 6.834, 15.113], [4.175, 7.852, 7.303], [10.364, 5.351, 6.935], [8.543, 8.26, 6.772], [1.026, 4.237, 7.078], [6.358, 4.015, 14.781], [5.957, 4.639, 13.367], [4.233, 2.712, 5.553], [7.63, 1.745, 11.685], [5.255, 3.833, 6.168], [8.44, 5.629, 18.472], [6.6, 0.709, 23.456], [6.748, 2.291, 19.396], [6.604, 4.208, 23.466], [1.349, 0.706, 23.457], [7.902, 0.476, 19.107], [2.645, 9.449, 23.088], [0.867, 7.865, 16.263], [6.744, 6.151, 19.358], [9.371, 2.456, 21.697], [5.458, 0.67, 19.902], [8.25, 7.524, 16.328], [5.502, 2.229, 17.934], [9.042, 7.708, 23.509], [6.649, 5.955, 21.505], [4.747, 9.694, 14.554], [5.901, 4.234, 19.696], [6.645, 9.458, 21.499], [1.73, 5.967, 19.309], [0.202, 0.773, 19.805], [2.722, 0.672, 19.567], [5.465, 7.712, 19.906], [6.65, 2.465, 21.503], [0.334, 2.448, 17.747], [9.719, 4.168, 18.111], [1.397, 5.952, 21.505], [2.647, 2.452, 23.091], [6.601, 7.71, 23.458], [6.652, 9.412, 19.425], [0.366, 5.785, 17.628], [7.897, 9.455, 23.083], [4.117, 9.451, 21.697], [10.483, 0.706, 21.983], [7.898, 2.454, 23.087], [5.31, 9.39, 17.938], [7.898, 5.955, 23.09], [2.646, 5.95, 23.092], [10.482, 7.705, 21.984], [3.791, 7.702, 23.515], [4.167, 0.692, 18.071], [3.795, 4.201, 23.517], [8.308, 2.775, 18.253], [5.232, 7.703, 21.987], [0.254, 7.605, 19.736], [4.12, 5.953, 21.704], [9.462, 0.898, 17.901], [1.349, 7.702, 23.46], [10.486, 4.206, 21.987], [0.179, 4.188, 19.816], [1.319, 9.472, 19.415], [9.042, 0.703, 23.508], [9.369, 9.456, 21.692], [5.484, 6.231, 17.827], [3.79, 0.697, 23.51], [1.4, 2.462, 21.504], [4.25, 0.42, 16.11], [5.029, 3.591, 15.656], [2.966, 2.355, 17.562], [4.071, 7.707, 17.902], [5.236, 4.205, 21.991], [2.767, 4.207, 19.461], [1.73, 2.423, 19.301], [2.802, 7.682, 19.501], [4.122, 2.455, 21.704], [1.396, 9.453, 21.501], [9.045, 4.204, 23.511], [5.231, 0.703, 21.985], [7.966, 7.972, 19.088], [9.553, 7.533, 17.764], [1.353, 4.205, 23.465], [10.217, 9.497, 18.024], [9.37, 5.955, 21.701], [5.253, 6.582, 12.681], [3.842, 0.725, 13.605], [3.81, 8.508, 13.015], [8.445, 9.703, 11.3], [1.457, 2.373, 13.73], [9.575, 5.703, 12.618], [4.391, 4.219, 17.728], [1.397, 9.8, 12.971], [3.42, 8.384, 15.82], [3.305, 2.173, 15.188], [0.211, 0.181, 14.237], [2.274, 1.004, 12.432], [1.428, 10.471, 15.668], [6.559, 0.048, 14.579], [8.746, 0.814, 16.046], [0.912, 2.182, 10.09], [2.532, 9.458, 17.771], [1.535, 5.961, 15.933]]}, "structure_after_r2SCAN": {"cell_angstrom": [10.5, 10.5, 29.0], "elements": "O O Si O O Si O Si Si O O O Si O O O O O O O O O O Si O O O O O Si Si O Si Si O O O O Si O O O O Si Si O Si Si Si O O Si Si O Si O O O Si O O O Si O Si O O Si O O O Si O O Hf O O O Hf O Hf O O O O O O Hf O O Hf O O O O O Hf O Hf O Hf O Hf O Hf Hf O Hf Hf Hf O Hf O O Hf O O Hf O Hf O Hf O O O O O O O O Hf Hf O Hf O O O O Hf O Hf O O O Dy O O O O Dy Dy O O Dy Mg Mg O O O Mg O Mg", "tags": "101110010000011110111100011001100101111000100010100000101101001000011010121221211211122112111121122211222212222121212122112212211112111222211212111111111111111111", "positions_angstrom": [[6.722, 7.614, 11.59], [4.267, 9.809, 9.091], [2.425, 8.629, 12.269], [5.937, 7.491, 14.75], [10.279, 1.168, 11.409], [1.011, 0.326, 7.044], [6.202, 9.382, 7.171], [8.839, 0.659, 11.872], [4.406, 6.244, 7.513], [1.91, 1.123, 5.942], [3.037, 5.492, 7.903], [6.726, 3.792, 5.483], [10.164, 8.204, 6.931], [1.039, 6.339, 10.326], [7.09, 5.112, 15.591], [7.292, 2.566, 14.662], [8.203, 6.595, 13.718], [7.624, 4.59, 7.901], [2.453, 8.869, 10.638], [8.974, 0.655, 13.565], [1.396, 4.64, 12.321], [2.545, 1.006, 10.446], [8.337, 10.475, 8.161], [10.288, 6.881, 9.473], [7.386, 8.302, 9.21], [1.724, 3.808, 9.561], [8.884, 4.048, 11.378], [5.408, 3.419, 7.765], [9.9, 5.67, 8.467], [1.928, 9.055, 16.102], [7.801, 1.022, 14.724], [10.489, 1.35, 7.749], [3.357, 1.663, 6.469], [2.069, 5.932, 11.52], [8.288, 2.269, 6.83], [10.402, 4.553, 14.368], [3.624, 5.905, 11.372], [2.402, 4.344, 14.916], [7.874, 8.258, 10.751], [9.252, 4.658, 5.979], [2.946, 2.609, 7.75], [0.332, 9.541, 6.318], [2.949, 5.9, 17.4], [2.288, 4.052, 8.079], [7.985, 3.82, 6.511], [8.599, 2.178, 9.465], [7.901, 2.991, 10.719], [4.647, 9.438, 7.55], [2.774, 10.13, 9.644], [0.233, 6.815, 6.296], [1.908, 10.267, 8.268], [6.268, 4.406, 8.754], [8.918, 1.454, 8.068], [4.84, 5.424, 6.147], [1.282, 3.921, 13.821], [10.433, 8.205, 8.545], [1.657, 7.194, 12.583], [6.546, 3.743, 10.188], [7.622, 9.087, 7.825], [9.201, 7.204, 10.685], [4.16, 0.255, 6.697], [5.475, 5.844, 8.721], [7.348, 6.69, 15.071], [4.175, 7.852, 7.303], [10.364, 5.351, 6.935], [8.543, 8.26, 6.772], [1.026, 4.237, 7.078], [6.321, 3.918, 14.726], [5.921, 4.538, 13.317], [4.233, 2.712, 5.553], [7.592, 1.704, 11.672], [5.255, 3.833, 6.168], [8.501, 5.527, 18.396], [6.663, 0.596, 23.366], [6.778, 2.172, 19.31], [6.666, 4.096, 23.376], [1.412, 0.594, 23.366], [7.92, 0.363, 19.045], [2.707, 9.336, 22.997], [0.874, 7.803, 16.194], [6.787, 6.056, 19.256], [9.433, 2.344, 21.607], [5.48, 0.548, 19.816], [8.293, 7.381, 16.229], [5.556, 2.108, 17.838], [9.104, 7.596, 23.418], [6.711, 5.842, 21.414], [4.839, 9.639, 14.492], [5.931, 4.13, 19.601], [6.708, 9.346, 21.409], [1.775, 5.87, 19.213], [0.248, 0.681, 19.731], [2.754, 0.562, 19.504], [5.53, 7.602, 19.851], [6.712, 2.352, 21.412], [0.384, 2.347, 17.656], [9.777, 4.069, 18.002], [1.46, 5.84, 21.414], [2.71, 2.34, 23.0], [6.664, 7.597, 23.367], [6.676, 9.29, 19.33], [0.424, 5.697, 17.535], [7.959, 9.342, 22.992], [4.18, 9.338, 21.607], [10.546, 0.594, 21.892], [7.96, 2.342, 22.996], [5.322, 9.264, 17.852], [7.96, 5.843, 22.999], [2.708, 5.838, 23.002], [10.545, 7.593, 21.893], [3.853, 7.59, 23.424], [4.2, 0.58, 18.008], [3.858, 4.088, 23.426], [8.395, 2.69, 18.307], [5.294, 7.59, 21.896], [0.307, 7.487, 19.656], [4.182, 5.84, 21.613], [9.493, 0.805, 17.864], [1.412, 7.59, 23.369], [10.549, 4.093, 21.897], [0.238, 4.095, 19.716], [1.36, 9.365, 19.309], [9.104, 0.59, 23.418], [9.431, 9.344, 21.601], [5.514, 6.157, 17.743], [3.852, 0.585, 23.42], [1.462, 2.35, 21.413], [4.266, 0.301, 16.051], [4.99, 3.498, 15.602], [3.016, 2.255, 17.515], [4.074, 7.608, 17.687], [5.299, 4.092, 21.9], [2.815, 4.112, 19.382], [1.768, 2.324, 19.215], [2.844, 7.608, 19.33], [4.185, 2.343, 21.613], [1.458, 9.341, 21.41], [9.108, 4.091, 23.42], [5.294, 0.59, 21.894], [7.992, 7.87, 18.966], [9.592, 7.427, 17.66], [1.415, 4.093, 23.375], [10.236, 9.4, 17.966], [9.432, 5.843, 21.61], [5.297, 6.511, 12.636], [4.083, 0.769, 13.586], [3.938, 8.51, 12.912], [8.436, 9.678, 11.328], [1.533, 2.281, 13.626], [9.591, 5.633, 12.537], [4.446, 4.124, 17.686], [1.648, 9.892, 12.869], [3.382, 8.303, 15.696], [3.323, 2.088, 15.183], [0.45, 0.502, 13.908], [2.672, 1.019, 12.338], [1.406, 10.442, 15.512], [6.66, -0.085, 14.547], [8.683, 0.811, 16.086], [0.918, 2.17, 10.121], [2.518, 9.422, 17.636], [1.614, 5.921, 15.874]]}, "notes_on_the_results": {"known_limit": "Where our DFT code holds a lanthanide's 4f shell in the core, it uses pslibrary's PAW files with an added f projector. That projector was set by agreement with VASP, so a repeat in VASP isn't wholly independent. "}, "run_times": ["melt and quench of 2 cells with the learned potential PET-MAD, 64 runs (162 atoms): 2,444 to 7,464 s each on 4 vCPUs (AMD EPYC, Intel Xeon).", "r²SCAN relaxation in our DFT code, 128 runs (162 atoms): 111 to 1,557 s each on 16 vCPUs (AMD EPYC, Intel Xeon).", "HSE06 single point in our DFT code, 4 runs (162 atoms): 434 to 1,188 s each on 16 vCPUs (AMD EPYC, Intel Xeon)."]}